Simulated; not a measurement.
{"material": "amorphous SiO₂/largely crystalline HfO₂ with an oxide layer of 50% Al and 50% B", "family": "dipole layers between amorphous silica and largely crystalline hafnia", "design": {"dopant": "Al", "codopant": "B", "share": 50}, "added_cations_1e14_per_cm2": {"Al": 3.63, "B": 3.63}, "method": "Learned potentials made this structure. NEP89 quenched the two films, and PET-MAD relaxed them, and then, with every mass set to 25 u, melted the middle of the stack at 5000 K, held it at 3200 K for 4.5 ps, cooled it to 1400 K in 9 ps and then to 100 K, and relaxed it. r²SCAN at 500 eV (PAW, Γ point, dipole correction) then relaxed it for up to 12 steps, towards 0.12 eV/Å. Atoms tagged 0 stayed where the potentials put them, and those tagged 2 moved as one body. The undoped stacks' and crystalline oxides' values were calculated beforehand in the DFT code, with the same PAW files. A threshold shift is the vacuum step of a blank, which is the same stack with a layer of HfO₂, less this stack's.", "check_against_measurements": "This method missed its check: for six elements, differences between mean shifts were 0.32 V off, where 0.25 was allowed and predicting no change gives 0.44. That supports a large change's direction, and not its size. The other quantities are unchecked. Measured with Al alone, in other stacks: +40 mV for each 10¹⁴/cm² (Suarez-Segovia et al., IEEE Electron Device Letters), and +0.12 V for 0.56 nm of its oxide (Zheng et al., IEEE Transactions on Electron Devices, 2022). No measured shift was compared for B.", "limits": "There is no silicon channel, gate metal or fixed charge, and the layer was put at the interface by hand. The potentials have no explicit long-range electrostatics. PET-MAD's energies favour large dipoles more than r²SCAN's do, so it probably exaggerates differences between layers. The slab's free faces can set its gap. The melt's height is fixed by an assumed volume for each oxide, which the added thickness mostly repeats.", "note": "This is one small glass. Its step scatters from glass to glass by 0.6 to 1.2 V, depending on the layer, so only the mean of many is a prediction. A state's shares are as the DFT code divides it among the atoms, and another division would give other shares.", "zero_of_the_shifts": "The blank only adds HfO₂ to HfO₂, which should shift nothing, yet its vacuum step lies 0.26 ± 0.05 V from that of the stack with no layer, for an unknown cause. So the zero of these shifts is unsure by about that much, and those from the blank were mostly more negative than the measured ones.", "threshold_shift_of_all_cells_V": {"mean": 0.003, "standard_error": 0.094, "cells": 128, "mean_from_the_stack_with_no_layer": 0.268}, "r2SCAN": {"vacuum_step_hafnia_less_silica_eV": -2.329, "slab_gap_eV": 3.467, "highest_filled_state_shares": {"Si": 0.0, "O": 0.94, "Hf": 0.02, "Al": 0.02, "B": 0.02}, "lowest_empty_state_shares": {"Si": 0.0, "O": 0.4, "Hf": 0.59, "Al": 0.0, "B": 0.0}, "threshold_shift_V": 1.081, "largest_force_left_eV_per_angstrom": 0.053, "dopants": {"Al": {"effective_coordination_number": 3.83, "oxygen_bond_angstrom": 1.758, "share_of_its_oxygens_on_Si": 0.13, "share_of_its_oxygens_on_Hf": 0.53}, "B": {"effective_coordination_number": 2.94, "oxygen_bond_angstrom": 1.37, "share_of_its_oxygens_on_Si": 0.17, "share_of_its_oxygens_on_Hf": 0.42}}, "Si_O_Si_bridges": 46, "oxygens_on_one_Si": 4, "O_O_bonds": 0}, "structure_from_the_learned_potentials": {"cell_angstrom": [10.5, 10.5, 29.0], "elements": "Si O O O O O O Si O Si O O Si O Si Si O O O O O O O Si O Si Si Si O Si O O Si O Si O O O Si Si O O O O O O Si Si O O O O O O Si Si O O O O O Si Si O O O O Si O Si O Si Hf O O Hf O O Hf Hf Hf O O Hf O O Hf O O O O O O Hf Hf O O Hf O O O O O O O O Hf O O Hf O O Hf Hf O O Hf O O O O O O Hf O Hf O O O Hf O O O Hf Hf Hf Hf O O O O O Hf Hf O O Al B B O Al Al O Al O O O O B O B O O O", "tags": "11101010101011101001100101010110001111101001011000011100110100110100000121111222111222112121221211121112111222122122121122212111121221212121222211111111111111111111", "positions_angstrom": [[7.192, 3.766, 12.104], [2.642, 10.273, 11.534], [0.649, 3.602, 15.485], [4.388, 4.452, 6.381], [2.618, 7.559, 11.793], [7.135, 4.186, 6.314], [9.913, 4.055, 19.333], [8.097, 5.47, 6.69], [7.285, 2.175, 12.326], [2.338, 1.19, 6.126], [6.386, 1.151, 10.123], [5.652, 2.505, 7.759], [5.582, 7.215, 9.961], [7.054, 6.527, 10.138], [9.76, 5.12, 12.834], [0.326, 8.301, 8.75], [8.3, 8.531, 11.929], [5.387, 7.601, 8.359], [7.51, 8.94, 7.292], [6.566, 10.265, 12.548], [3.617, 5.505, 13.005], [2.685, 3.723, 8.093], [7.8, 0.941, 7.883], [1.374, 3.55, 11.259], [9.202, 10.196, 5.737], [6.225, 1.106, 11.75], [0.176, 9.542, 6.068], [3.197, 6.067, 11.546], [9.549, 5.746, 5.989], [3.219, 1.288, 11.395], [9.881, 6.424, 11.89], [5.148, 8.707, 6.097], [6.307, 1.23, 8.53], [0.181, 9.492, 7.682], [1.871, 8.88, 11.238], [5.665, 4.127, 12.477], [9.616, 8.071, 9.781], [4.369, 6.249, 10.429], [7.352, 5.127, 9.408], [5.132, 10.328, 6.353], [8.22, 4.628, 12.991], [1.743, 5.409, 6.153], [5.978, 4.854, 8.595], [2.158, 4.951, 10.965], [0.517, 6.892, 7.96], [3.392, 1.7, 9.819], [4.645, 4.461, 13.714], [0.481, 6.482, 6.386], [0.49, 7.967, 5.601], [2.345, 2.781, 5.668], [3.814, 0.568, 5.808], [5.712, 8.355, 11.128], [1.649, 8.682, 9.63], [0.055, 3.902, 12.107], [2.765, 4.144, 6.523], [6.256, 7.944, 7.028], [7.595, 4.01, 10.53], [5.495, 5.166, 14.87], [8.501, 5.274, 8.265], [4.667, 1.399, 12.08], [6.557, 0.323, 5.69], [7.849, 10.387, 6.621], [6.773, 8.693, 12.335], [0.396, 8.89, 11.917], [1.267, 0.123, 5.496], [1.048, 2.811, 9.825], [5.297, 0.058, 7.979], [2.272, 2.344, 8.839], [1.971, 1.234, 7.709], [5.749, 4.013, 7.205], [7.004, 6.656, 6.41], [9.67, 7.955, 11.41], [9.966, 2.254, 23.069], [4.627, 4.008, 19.687], [7.162, 4.02, 19.82], [0.634, 5.755, 19.402], [9.869, 0.48, 19.527], [3.568, 4.003, 23.495], [2.125, 7.502, 21.974], [4.716, 5.751, 23.062], [3.263, 4.052, 18.275], [3.852, 7.459, 16.114], [4.353, 9.402, 17.651], [9.964, 5.753, 23.077], [5.966, 5.752, 21.477], [6.008, 0.501, 23.443], [0.469, 2.175, 19.391], [5.77, 9.882, 15.328], [8.816, 7.505, 23.504], [4.45, 2.478, 17.579], [8.819, 0.51, 23.504], [1.897, 0.629, 19.801], [8.817, 4.002, 23.499], [4.714, 9.249, 23.067], [0.348, 9.15, 19.243], [0.715, 9.247, 21.492], [6.09, 1.727, 15.291], [8.438, 3.979, 17.977], [9.625, 9.318, 17.64], [0.759, 4.005, 23.442], [7.027, 7.519, 19.907], [4.57, 7.482, 19.387], [1.911, 3.952, 19.837], [3.243, 9.25, 21.68], [6.603, 7.844, 13.722], [3.335, 0.891, 16.058], [3.109, 7.59, 18.05], [8.495, 2.255, 21.68], [0.759, 0.503, 23.442], [7.381, 7.504, 21.97], [3.872, 3.274, 14.516], [3.567, 7.502, 23.494], [9.966, 9.253, 23.079], [5.966, 5.799, 19.376], [8.494, 9.256, 21.693], [3.24, 5.752, 21.678], [8.353, 0.445, 17.91], [0.722, 2.252, 21.486], [9.876, 7.184, 18.832], [7.117, 0.509, 19.759], [0.714, 5.756, 21.49], [3.246, 2.251, 21.685], [6.008, 4.008, 23.442], [5.851, 2.297, 19.362], [3.568, 0.5, 23.498], [5.793, 9.229, 19.364], [9.789, 2.112, 17.529], [2.047, 5.748, 17.92], [1.779, 7.505, 19.83], [7.382, 0.505, 21.976], [1.907, 9.292, 17.969], [8.493, 5.755, 21.689], [6.007, 7.498, 23.438], [8.348, 7.661, 17.29], [7.379, 4.005, 21.97], [3.159, 0.546, 18.172], [4.714, 2.252, 23.074], [1.842, 2.333, 17.789], [5.968, 2.258, 21.492], [4.681, 5.508, 17.647], [0.758, 7.504, 23.452], [5.968, 9.248, 21.485], [2.13, 4.001, 21.969], [2.131, 0.501, 21.971], [7.466, 5.777, 17.972], [8.554, 7.897, 15.296], [4.516, 2.192, 15.691], [6.581, 0.477, 15.509], [10.305, 4.656, 15.456], [9.489, 4.944, 16.538], [0.65, 2.143, 16.353], [5.145, 6.26, 16.088], [6.536, 7.311, 16.075], [4.27, 9.187, 15.747], [4.626, 0.601, 19.509], [7.145, 9.167, 17.933], [2.258, 2.426, 12.056], [10.264, 5.444, 14.33], [2.276, 0.172, 15.361], [7.847, 0.364, 16.017], [7.253, 7.725, 14.937], [2.74, 9.517, 14.885], [1.049, 0.698, 15.497], [7.248, 2.342, 17.908]]}, "structure_after_r2SCAN": {"cell_angstrom": [10.5, 10.5, 29.0], "elements": "Si O O O O O O Si O Si O O Si O Si Si O O O O O O O Si O Si Si Si O Si O O Si O Si O O O Si Si O O O O O O Si Si O O O O O O Si Si O O O O O Si Si O O O O Si O Si O Si Hf O O Hf O O Hf Hf Hf O O Hf O O Hf O O O O O O Hf Hf O O Hf O O O O O O O O Hf O O Hf O O Hf Hf O O Hf O O O O O O Hf O Hf O O O Hf O O O Hf Hf Hf Hf O O O O O Hf Hf O O Al B B O Al Al O Al O O O O B O B O O O", "tags": "11101010101011101001100101010110001111101001011000011100110100110100000121111222111222112121221211121112111222122122121122212111121221212121222211111111111111111111", "positions_angstrom": [[7.202, 3.846, 12.09], [2.59, 10.338, 11.511], [0.757, 4.038, 15.407], [4.388, 4.452, 6.381], [2.589, 7.64, 11.785], [7.135, 4.186, 6.314], [9.899, 4.397, 19.169], [8.097, 5.47, 6.69], [7.245, 2.261, 12.335], [2.338, 1.19, 6.126], [6.369, 1.211, 10.121], [5.652, 2.505, 7.759], [5.57, 7.243, 9.942], [7.028, 6.538, 10.146], [9.754, 5.219, 12.752], [0.326, 8.301, 8.75], [8.267, 8.551, 11.898], [5.387, 7.601, 8.359], [7.51, 8.94, 7.292], [6.591, 10.347, 12.485], [3.675, 5.733, 12.992], [2.685, 3.723, 8.093], [7.8, 0.941, 7.883], [1.381, 3.597, 11.262], [9.202, 10.196, 5.737], [6.201, 1.194, 11.735], [0.176, 9.542, 6.068], [3.182, 6.164, 11.52], [9.549, 5.746, 5.989], [3.202, 1.334, 11.395], [9.838, 6.442, 11.711], [5.148, 8.707, 6.097], [6.307, 1.23, 8.53], [0.181, 9.492, 7.682], [1.829, 8.941, 11.226], [5.683, 4.274, 12.43], [9.569, 8.147, 9.729], [4.338, 6.308, 10.398], [7.349, 5.148, 9.399], [5.132, 10.328, 6.353], [8.242, 4.677, 12.993], [1.743, 5.409, 6.153], [5.978, 4.854, 8.595], [2.173, 4.998, 11.002], [0.517, 6.892, 7.96], [3.4, 1.732, 9.825], [4.697, 4.684, 13.66], [0.481, 6.482, 6.386], [0.49, 7.967, 5.601], [2.345, 2.781, 5.668], [3.814, 0.568, 5.808], [5.69, 8.433, 11.056], [1.639, 8.688, 9.628], [0.076, 3.963, 12.134], [2.765, 4.144, 6.523], [6.256, 7.944, 7.028], [7.632, 4.048, 10.529], [5.571, 5.389, 14.804], [8.501, 5.274, 8.265], [4.644, 1.447, 12.099], [6.557, 0.323, 5.69], [7.849, 10.387, 6.621], [6.741, 8.782, 12.249], [0.347, 8.927, 11.887], [1.267, 0.123, 5.496], [1.059, 2.842, 9.836], [5.297, 0.058, 7.979], [2.272, 2.344, 8.839], [1.971, 1.234, 7.709], [5.749, 4.013, 7.205], [7.004, 6.656, 6.41], [9.631, 8.003, 11.342], [9.948, 2.621, 22.838], [4.613, 4.363, 19.466], [7.153, 4.365, 19.598], [0.618, 6.109, 19.16], [9.868, 0.849, 19.299], [3.55, 4.37, 23.265], [2.108, 7.868, 21.743], [4.698, 6.118, 22.831], [3.26, 4.403, 18.05], [3.851, 7.816, 15.888], [4.367, 9.733, 17.456], [9.946, 6.12, 22.847], [5.948, 6.119, 21.246], [5.99, 0.868, 23.212], [0.471, 2.533, 19.167], [5.825, 10.158, 15.162], [8.798, 7.871, 23.274], [4.47, 2.798, 17.402], [8.802, 0.877, 23.273], [1.884, 0.972, 19.591], [8.799, 4.369, 23.268], [4.697, 9.616, 22.837], [0.359, 9.513, 19.026], [0.698, 9.613, 21.262], [6.086, 2.009, 15.082], [8.455, 4.334, 17.788], [9.647, 9.673, 17.422], [0.741, 4.372, 23.211], [7.03, 7.881, 19.667], [4.571, 7.839, 19.187], [1.907, 4.316, 19.601], [3.226, 9.617, 21.449], [6.512, 7.975, 13.653], [3.379, 1.141, 15.891], [3.123, 7.926, 17.839], [8.477, 2.621, 21.449], [0.742, 0.87, 23.211], [7.363, 7.87, 21.74], [3.847, 3.563, 14.465], [3.55, 7.868, 23.264], [9.949, 9.62, 22.848], [5.957, 6.157, 19.152], [8.476, 9.622, 21.462], [3.222, 6.119, 21.448], [8.368, 0.806, 17.678], [0.704, 2.619, 21.256], [9.87, 7.577, 18.688], [7.117, 0.882, 19.539], [0.696, 6.123, 21.26], [3.228, 2.617, 21.455], [5.991, 4.375, 23.212], [5.855, 2.649, 19.135], [3.55, 0.866, 23.268], [5.795, 9.593, 19.136], [9.817, 2.489, 17.294], [2.045, 6.104, 17.701], [1.784, 7.852, 19.604], [7.364, 0.871, 21.745], [1.918, 9.634, 17.751], [8.475, 6.121, 21.458], [5.99, 7.865, 23.207], [8.359, 8.014, 17.137], [7.361, 4.372, 21.74], [3.164, 0.871, 17.989], [4.697, 2.618, 22.844], [1.871, 2.653, 17.583], [5.951, 2.625, 21.261], [4.655, 5.89, 17.456], [0.74, 7.871, 23.221], [5.951, 9.614, 21.254], [2.112, 4.368, 21.739], [2.113, 0.867, 21.741], [7.493, 6.112, 17.805], [8.52, 8.222, 15.141], [4.54, 2.463, 15.566], [6.616, 0.773, 15.298], [10.386, 5.068, 15.368], [9.627, 5.406, 16.486], [0.701, 2.511, 16.137], [5.126, 6.601, 15.882], [6.527, 7.62, 16.004], [4.27, 9.548, 15.529], [4.626, 0.948, 19.317], [7.162, 9.557, 17.728], [2.254, 2.473, 12.07], [10.233, 5.759, 14.198], [2.296, 0.503, 15.124], [7.897, 0.71, 15.787], [7.217, 7.993, 14.835], [2.759, 9.864, 14.614], [1.096, 1.089, 15.247], [7.261, 2.698, 17.686]]}, "run_times": ["melt and quench of 2 cells with the learned potential PET-MAD, 64 runs (164 atoms): 2,103 to 6,297 s each on 4 vCPUs (AMD EPYC, Intel Xeon).", "r²SCAN relaxation, 128 runs (164 atoms): 118 to 925 s each on 16 vCPUs (AMD EPYC, Intel Xeon).", "HSE06 single point, 4 runs (164 atoms): 369 to 558 s each on 16 vCPUs (AMD EPYC)."]}